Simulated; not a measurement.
{"formula": "Ag2Te", "space_group": "P42_12", "property": "plasma frequency and Fermi velocity", "method": {"name": "r²SCAN+rVV10", "program": "The DFT code and BoltzTraP2 26.3.1", "known_error": "In our tests on 28 metals, its plasma frequencies missed the measured ones by 13% in the median and were mostly too high, most of all in the magnets Fe and FeSn, at 1.7 and 2.6 times the measured."}, "notes": ["The remaining notes are on the crystal's structure and ground state.", "r²SCAN+rVV10 puts Cu's and Ag's filled d levels too high, so such a compound's gap is typically 0.6 to 1.1 eV too narrow, and can close."], "caution": "Some of these results are doubtful; see the notes after them.", "structure": {"cell": {"a": 5.644, "c": 4.764}, "sites": [["Ag", "4e", 0.1841, 0.1841, 0], ["Te", "2c", 0, 0.5, 0.3732]], "relaxed_in": "r²SCAN+rVV10", "starting_structure": "a guess, made by putting other elements into another crystal's structure, and relaxing or resizing it with learned potentials"}, "values": {"plasma_frequency_eV": null, "rms_fermi_velocity_1e5_m_per_s": null, "resistivity_times_mean_free_path_1e-16_ohm_m2": null}, "ground_state": {"method": "r²SCAN+rVV10", "program": "dft", "energy_above_hull_meV_per_atom": 46, "magnetic_order": "none"}, "notes_on_the_results": {"notes": ["BoltzTraP2 interpolated the bands from 2763 irreducible k-points. The sums over the Fermi surface are at 300 K, without spin–orbit coupling. The plasma frequency is Drude's, unscreened. All electrons are taken to have one mean free path λ, which isn't calculated. Correlations that make electrons heavier are left out. The figures below failed a check, so they are only a guide, and aren't given as values.", "The plasma frequency is 0.62 eV in the ab plane and 0.25 along c, with a root mean square of 0.53. The root-mean-square velocity is 4.26 × 10⁵ m/s. On their own k-mesh, these sums have 0.015 states per eV and atom at the Fermi level.", "The resistivity times λ is 568 × 10⁻¹⁶ Ω m² in the ab plane and 2700 along c, with a harmonic mean of 770. A product of over 999 isn't given as a value, since it is only rough, and the k-mesh's noise can make it far too low.", "With under 0.02 states per eV and atom at the Fermi level the sums are unsure, since the k-meshes may miss or misjudge such small pockets of carriers.", "The remaining notes are on the crystal's structure and ground state.", "The crystal's relaxation began in space group P2_1 with 6 atoms in the primitive cell, and ended within 0.03 Å of the higher symmetry of space group P42_12.", "The crystal lies 46 meV per atom above another structure of this formula, a measured one (COD 2001429) in space group P2_1/c."]}, "run_times": {"this_property": ["r²SCAN+rVV10 single point with band energies, 8 runs (6 atoms, 280 k-points): from 12 s (bands at 144 k-points) to 36 s (bands at 1,381 k-points) on 16 vCPUs (AMD EPYC), summing to 2.8 min.", "BoltzTraP2, band interpolation and Boltzmann transport, 4 runs (6 atoms): from 3 s (2 bands, 385 irreducible k-points) to 31 s (3 bands, 2,763 irreducible k-points) on 4 vCPUs (Intel Xeon), summing to 43 s.", "Together these used 47 vCPU-minutes."]}}